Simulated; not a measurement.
{"material": "amorphous Sn₄₆Ga₃₈In₁₆ oxide", "family": "amorphous oxide semiconductors", "design": {"base": "Sn", "second": "Ga", "second_percent": 38, "third": "In", "third_percent": 16, "fourth": null, "fourth_percent": 0}, "nominal_atomic_percent": {"Ga": 13.92, "In": 5.86, "O": 63.37, "Sn": 16.85}, "method": "One cell of this glass, which learned potentials quenched from the melt and DFT then relaxed. One cell's values scatter about the glass's. Springs kept the hot anions from pairing. So fast a quench leaves more disorder than a real glass has, and the composition may really crystallise or unmix. VASP then calculated the cells in r²SCAN+rVV10 at one k-point, without spin. A cell counts as relaxed if no force is over 0.15 eV/Å. A learned potential proposes how the ions follow a strain or a field, and directions in which it slides are pinned. That can leave one cell's modulus a fifth too high. The moduli are Voigt's averages, an upper bound. Neighbours are counted within 1.32 times the cation's usual distance to its three nearest anions, and their means are over the cations. The mean bond length averages each kind of bond's median. The formation energy is from the elements' crystals and molecules, whose runs had their own cutoff and k-meshes, with no correction. The electrons' responses are plain r²SCAN's. ε∞ is from our DFT code, by perturbation theory on a 3×3×3 mesh, with the cells as VASP had relaxed them. The ions' part of κ is VASP's, with Born charges from a finite field at one k-point. The spectrum is VASP's, of independent electrons on a 3×3×3 mesh, with the empty bands raised by HSE06's shift. Tauc's line is fitted where α is 30,000 to 200,000 per cm, and no gap is given where it ends well below the cells' lowest transitions. The index is at 633 nm, from our DFT code's ε∞, with that spectrum's dispersion.", "check_against_measurements": {"summary": "Against measurements on dense films and bulk glasses of oxides and oxynitrides, this method's mean error, and its root-mean-square error in a change, were: density 1% low and 5% (45 cases); Young's modulus 18% low and 21% (29 cases); index 1% high and 3% (34 cases); dielectric constant κ 3% low and 37% (76 cases); Tauc gap 13% low and 23% (31 cases, and 1 with no value). Over amorphous materials of all sorts, they were 1% high and 2% for 50 bond lengths, and 1% high and 13% for 53 coordination numbers. No formation energy or thermal conductivity was compared. Those cases had ε∞ from VASP's finite field at one k-point, so the index and κ with our DFT code's ε∞ haven't been compared with measurements.", "properties": {"density": {"bar": "met", "least_change_taken_as_resolved": "12%"}, "Young's modulus": {"bar": "missed, with an error in a change of 21% (23% among films), against a bar of 11% and 64% for predicting no change", "least_change_taken_as_resolved": "26%"}, "refractive index": {"bar": "missed, with an error in a change of 4.1% among films, against a bar of 3.5% and 19% for predicting no change", "least_change_taken_as_resolved": "7%"}, "dielectric constant κ": {"bar": "missed, with an error in a change of 37% (45% among films), against a bar of 15% and 90% for predicting no change", "least_change_taken_as_resolved": "57%"}, "mean bond length": {"bar": "missed, with an error in a change of 2.7% among films, against a bar of 2% and 22% for predicting no change", "least_change_taken_as_resolved": "4%"}, "mean coordination number": {"bar": "missed, with an error in a change of 13% (15% among films), against a bar of 10% and 69% for predicting no change", "least_change_taken_as_resolved": "17%"}}}, "atoms_in_the_cell": {"Ga": 14, "In": 6, "O": 64, "Sn": 17}, "density_g_per_cm3": 6.196, "youngs_modulus_gpa": 131.804, "mean_coordination": 5.432, "mean_bond_length_angstrom": 2.026, "formation_energy_ev_per_atom": -1.842, "static_dielectric_constant": 13.441, "refractive_index": 2.073, "bulk_modulus_gpa": 117.158, "shear_modulus_gpa": 50.211, "electronic_dielectric_constant": 4.106, "hse06_gap_between_levels_at_gamma_ev": 2.467, "failures": [], "structure_from_the_learned_potential": {"cubic_cell_side_angstrom": 10.816, "positions_angstrom": {"Ga": [[7.568, 0.813, 2.124], [3.752, 9.922, 10.045], [3.759, 8.533, 4.407], [8.778, 7.463, 10.807], [2.88, 5.842, 7.748], [6.535, 9.526, 4.327], [2.355, 3.951, 2.334], [0.413, 0.257, 6.274], [8.545, 3.704, 2.408], [8.773, 10.546, 10.333], [6.085, 6.249, 4.424], [8.785, 7.574, 3.364], [9.254, 10.462, 4.441], [10.664, 2.299, 0.907]], "In": [[10.305, 5.61, 8.242], [5.847, 1.673, 10.387], [5.785, 7.986, 1.42], [3.878, 10.816, 1.968], [8.191, 4.17, 10.125], [0.926, 8.284, 10.14]], "O": [[4.141, 9.003, 0.745], [2.741, 1.911, 8.335], [7.781, 2.752, 6.534], [1.448, 4.484, 8.309], [8.129, 8.888, 5.236], [3.466, 4.364, 6.496], [1.237, 2.456, 2.252], [1.259, 3.447, 5.001], [9.035, 1.934, 1.948], [9.329, 0.009, 6.325], [6.954, 8.148, 7.776], [0.994, 7.746, 1.364], [2.085, 7.488, 8.506], [4.095, 0.736, 0.002], [1.518, 6.299, 6.233], [4.405, 10.075, 8.351], [7.053, 3.454, 3.722], [4.68, 6.912, 7.944], [0.671, 9.392, 5.272], [1.368, 2.357, 10.481], [1.919, 10.104, 10.262], [5.002, 2.345, 5.724], [7.574, 0.273, 3.866], [7.89, 6.16, 4.311], [2.332, 1.112, 5.93], [5.348, 2.033, 8.231], [9.954, 4.087, 0.941], [9.792, 9.367, 3.021], [7.717, 2.168, 9.734], [1.898, 10.408, 2.823], [5.228, 6.298, 0.062], [10.666, 0.998, 4.572], [3.219, 8.889, 6.174], [5.836, 1.522, 2.094], [7.21, 4.243, 1.151], [9.57, 4.153, 3.874], [7.288, 10.791, 0.53], [2.494, 7.604, 3.652], [0.941, 10.123, 7.82], [7.192, 8.461, 2.856], [4.136, 3.996, 2.863], [10.496, 7.093, 4.046], [3.972, 4.745, 8.882], [6.186, 4.968, 5.818], [8.357, 10.728, 8.535], [5.396, 6.281, 2.716], [6.598, 4.698, 8.615], [9.197, 6.693, 1.624], [5.611, 10.325, 6.039], [0.033, 6.37, 10.132], [4.552, 3.307, 0.198], [3.572, 1.492, 3.441], [8.393, 6.197, 9.477], [9.61, 3.656, 8.757], [2.176, 4.805, 0.672], [1.196, 5.225, 2.952], [9.719, 8.964, 10.34], [7.033, 8.082, 10.547], [4.854, 9.64, 3.404], [9.791, 5.073, 6.293], [0.144, 1.776, 7.537], [10.226, 0.912, 10.43], [5.392, 7.798, 5.13], [10.153, 7.832, 7.539]], "Sn": [[1.098, 0.811, 9.211], [4.312, 0.84, 6.945], [6.331, 6.635, 9.175], [5.277, 4.801, 1.335], [8.135, 4.322, 5.334], [8.829, 1.924, 7.967], [0.283, 5.834, 1.239], [2.79, 3.627, 9.949], [1.859, 3.079, 6.842], [5.293, 3.874, 7.317], [5.085, 8.618, 7.034], [0.325, 5.319, 4.771], [1.291, 8.26, 6.796], [8.637, 9.119, 7.196], [0.872, 8.644, 3.227], [5.275, 2.51, 3.766], [1.637, 1.346, 3.874]]}}, "structure_relaxed_by_dft": {"cubic_cell_side_angstrom": 10.805, "positions_angstrom": {"Ga": [[7.558, 0.798, 2.131], [3.746, 9.911, 10.043], [3.748, 8.539, 4.392], [8.776, 7.45, 10.794], [2.883, 5.827, 7.74], [6.526, 9.525, 4.337], [2.367, 3.94, 2.339], [0.422, 0.256, 6.265], [8.54, 3.696, 2.402], [8.747, 10.525, 10.328], [6.066, 6.24, 4.42], [8.774, 7.576, 3.363], [9.244, 10.46, 4.44], [10.645, 2.292, 0.889]], "In": [[10.292, 5.592, 8.236], [5.838, 1.675, 10.396], [5.796, 8.001, 1.402], [3.864, 0.018, 1.969], [8.181, 4.152, 10.108], [0.933, 8.27, 10.125]], "O": [[4.131, 8.996, 0.763], [2.75, 1.88, 8.32], [7.772, 2.763, 6.533], [1.448, 4.468, 8.306], [8.14, 8.875, 5.231], [3.468, 4.338, 6.49], [1.216, 2.459, 2.247], [1.257, 3.444, 5.001], [9.027, 1.919, 1.938], [9.316, 0.03, 6.339], [6.946, 8.125, 7.747], [0.999, 7.735, 1.361], [2.09, 7.471, 8.496], [4.074, 0.75, 0.0], [1.517, 6.285, 6.226], [4.395, 10.05, 8.347], [7.047, 3.457, 3.718], [4.672, 6.897, 7.935], [0.659, 9.378, 5.264], [1.37, 2.35, 10.466], [1.909, 10.095, 10.27], [5.002, 2.321, 5.718], [7.557, 0.296, 3.89], [7.878, 6.161, 4.307], [2.33, 1.099, 5.911], [5.352, 2.018, 8.235], [9.936, 4.084, 0.928], [9.78, 9.37, 3.004], [7.706, 2.148, 9.728], [1.895, 10.403, 2.837], [5.241, 6.298, 0.04], [10.642, 1.009, 4.564], [3.21, 8.886, 6.172], [5.828, 1.52, 2.095], [7.195, 4.244, 1.148], [9.568, 4.142, 3.874], [7.259, 10.75, 0.544], [2.484, 7.585, 3.654], [0.944, 10.097, 7.818], [7.182, 8.478, 2.85], [4.148, 4.026, 2.883], [10.491, 7.089, 4.04], [3.985, 4.727, 8.879], [6.175, 4.965, 5.816], [8.314, 10.703, 8.529], [5.401, 6.304, 2.7], [6.602, 4.693, 8.591], [9.187, 6.677, 1.627], [5.631, 10.317, 6.063], [0.045, 6.357, 10.117], [4.545, 3.305, 0.225], [3.542, 1.549, 3.404], [8.397, 6.184, 9.456], [9.607, 3.634, 8.741], [2.181, 4.802, 0.67], [1.198, 5.213, 2.952], [9.722, 8.953, 10.315], [7.032, 8.094, 10.511], [4.836, 9.69, 3.431], [9.772, 5.081, 6.285], [0.153, 1.773, 7.531], [10.203, 0.912, 10.392], [5.39, 7.806, 5.123], [10.144, 7.818, 7.527]], "Sn": [[1.1, 0.8, 9.201], [4.313, 0.833, 6.951], [6.341, 6.627, 9.149], [5.273, 4.819, 1.332], [8.124, 4.328, 5.324], [8.819, 1.904, 7.957], [0.29, 5.821, 1.238], [2.799, 3.616, 9.945], [1.854, 3.067, 6.841], [5.302, 3.851, 7.307], [5.071, 8.603, 7.027], [0.325, 5.312, 4.764], [1.29, 8.246, 6.786], [8.631, 9.111, 7.196], [0.869, 8.638, 3.213], [5.269, 2.515, 3.762], [1.623, 1.359, 3.872]]}}, "run_times": ["r²SCAN response to a field in our DFT code, 4 runs (101 atoms): 29 to 34 s each on one H100."]}